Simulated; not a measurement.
{"material": "amorphous Bi₆₁Ta₃₉ oxide", "family": "optical oxide films and glasses", "design": {"base": "Bi", "second": "Ta", "second_percent": 39, "third": null, "third_percent": 0, "fourth": null, "fourth_percent": 0}, "nominal_atomic_percent": {"Bi": 21.11, "O": 65.4, "Ta": 13.49}, "method": "One cell of this glass, which learned potentials quenched from the melt and DFT then relaxed. One cell's values scatter about the glass's. Springs kept the hot anions from pairing. So fast a quench leaves more disorder than a real glass has, and the composition may really crystallise or unmix. VASP then calculated the cells in r²SCAN+rVV10 at one k-point, without spin. A learned potential proposes how the ions follow a strain or a field, and directions in which it slides are pinned. That can leave one cell's modulus a fifth too high. The moduli are Voigt's averages, an upper bound. Neighbours are counted within 1.32 times the cation's usual distance to its three nearest anions, and their means are over the cations. The mean bond length averages each kind of bond's median. The formation energy is from the elements' crystals and molecules, with no correction. The electrons' responses are plain r²SCAN's. The spectrum is of independent electrons on a finer mesh, with the empty bands raised by HSE06's shift. Tauc's line is fitted where α is 30,000 to 200,000 per cm, and no gap is given where it ends well below the cells' lowest transitions. The index is at 633 nm, from ε∞ in a finite field, with that spectrum's dispersion.", "check_against_measurements": {"summary": "Against measurements on dense films and bulk glasses of oxides and oxynitrides, this method's mean error, and its root-mean-square error in a change, were: density 1% low and 5% (45 cases); Young's modulus 18% low and 21% (29 cases); index 1% high and 3% (34 cases); dielectric constant κ 3% low and 37% (76 cases); Tauc gap 13% low and 23% (31 cases, and 1 with no value). Over amorphous materials of all sorts, they were 1% high and 2% for 50 bond lengths, and 1% high and 13% for 53 coordination numbers. No formation energy or thermal conductivity was compared.", "properties": {"density": {"bar": "met", "least_change_taken_as_resolved": "12%"}, "Young's modulus": {"bar": "missed, with an error in a change of 21% (23% among films), against a bar of 11% and 64% for predicting no change", "least_change_taken_as_resolved": "26%"}, "refractive index": {"bar": "missed, with an error in a change of 4.1% among films, against a bar of 3.5% and 19% for predicting no change", "least_change_taken_as_resolved": "7%"}, "dielectric constant κ": {"bar": "missed, with an error in a change of 37% (45% among films), against a bar of 15% and 90% for predicting no change", "least_change_taken_as_resolved": "57%"}, "Tauc gap": {"bar": "missed, with an error in a change of 23%, against a bar of 9% and 39% for predicting no change", "least_change_taken_as_resolved": "26%"}, "mean bond length": {"bar": "missed, with an error in a change of 2.7% among films, against a bar of 2% and 22% for predicting no change", "least_change_taken_as_resolved": "4%"}, "mean coordination number": {"bar": "missed, with an error in a change of 13% (15% among films), against a bar of 10% and 69% for predicting no change", "least_change_taken_as_resolved": "17%"}}}, "atoms_in_the_cell": {"Bi": 21, "O": 64, "Ta": 13}, "density_g_per_cm3": 8.286, "mean_coordination": 5.735, "mean_bond_length_angstrom": 2.186, "formation_energy_ev_per_atom": -2.135, "hse06_gap_between_levels_at_gamma_ev": 3.628, "failures": ["It gave no response to a field. Its Born charges missed their sum rule by over 0.1 e an atom, as a stalled run's can, and it is left out.", "It gave no elastic constants. They came out unstable, which this method's noise can cause."], "structure_from_the_learned_potential": {"cubic_cell_side_angstrom": 11.663, "positions_angstrom": {"Bi": [[3.587, 8.953, 11.042], [10.055, 11.266, 1.29], [5.574, 11.057, 5.131], [7.444, 5.98, 8.83], [3.492, 0.275, 8.286], [1.819, 0.316, 3.181], [3.444, 8.357, 2.923], [2.156, 6.901, 8.39], [8.151, 8.138, 5.334], [11.032, 5.821, 10.531], [0.982, 3.612, 7.829], [9.36, 4.608, 5.322], [4.371, 2.14, 1.345], [9.044, 8.997, 10.25], [6.676, 9.875, 1.953], [4.465, 3.652, 9.443], [8.983, 0.328, 4.959], [6.712, 0.398, 10.423], [8.281, 3.512, 11.363], [6.076, 5.168, 3.688], [0.965, 5.308, 4.083]], "O": [[4.77, 9.225, 1.081], [8.846, 2.408, 3.654], [5.52, 5.701, 7.783], [2.674, 4.69, 8.628], [3.078, 6.588, 6.477], [6.748, 8.124, 6.966], [10.552, 1.026, 8.316], [9.096, 4.059, 9.393], [9.981, 7.54, 8.861], [4.66, 1.187, 5.993], [11.568, 0.98, 0.11], [1.773, 3.777, 5.553], [10.569, 10.651, 10.27], [4.548, 4.053, 0.396], [7.075, 4.167, 5.46], [5.174, 10.102, 9.906], [0.759, 2.737, 2.043], [6.994, 7.911, 9.652], [11.3, 6.056, 5.533], [5.841, 3.005, 7.888], [6.349, 4.966, 10.439], [1.385, 7.429, 3.232], [6.507, 1.745, 0.508], [6.918, 1.173, 4.764], [7.673, 10.311, 5.301], [5.778, 10.829, 7.282], [10.266, 3.506, 7.098], [8.904, 1.736, 1.298], [1.104, 4.816, 11.507], [0.269, 2.595, 9.894], [8.525, 8.414, 1.693], [4.323, 6.983, 10.891], [4.265, 6.218, 2.013], [7.905, 10.266, 8.947], [0.77, 8.187, 7.298], [8.934, 6.361, 6.576], [11.647, 7.658, 11.489], [2.782, 2.13, 7.436], [6.845, 6.051, 1.362], [1.777, 0.864, 5.202], [4.622, 3.577, 5.305], [7.998, 1.943, 6.993], [9.069, 6.017, 11.65], [11.397, 9.671, 2.128], [10.439, 3.575, 0.671], [8.426, 11.41, 2.945], [10.869, 4.091, 3.594], [5.887, 0.21, 2.514], [5.513, 7.034, 4.888], [0.28, 5.781, 8.219], [4.49, 1.378, 9.744], [2.224, 8.548, 1.153], [8.45, 1.734, 10.021], [8.254, 5.842, 3.489], [2.566, 2.298, 11.653], [3.125, 10.382, 3.609], [9.986, 8.775, 6.186], [10.672, 6.708, 2.214], [4.447, 8.443, 7.898], [6.204, 3.038, 2.698], [10.91, 0.808, 2.924], [3.275, 2.008, 3.467], [1.595, 11.612, 9.425], [7.566, 10.647, 0.237]], "Ta": [[11.582, 0.51, 9.894], [7.328, 1.529, 2.492], [8.79, 6.624, 1.766], [3.022, 2.34, 5.412], [10.479, 2.642, 2.403], [5.179, 5.818, 0.45], [6.152, 2.645, 6.123], [6.22, 9.396, 8.469], [4.898, 7.04, 6.682], [0.376, 8.028, 1.662], [0.875, 2.985, 0.11], [10.806, 7.319, 7.08], [9.263, 2.422, 8.275]]}}, "structure_relaxed_by_dft": {"cubic_cell_side_angstrom": 11.588, "positions_angstrom": {"Bi": [[3.54, 8.932, 10.98], [9.979, 11.192, 1.253], [5.478, 10.957, 5.066], [7.417, 5.944, 8.727], [3.525, 0.275, 8.263], [1.815, 0.259, 3.243], [3.446, 8.237, 2.943], [2.155, 6.958, 8.349], [8.076, 8.066, 5.254], [10.927, 5.8, 10.402], [1.022, 3.658, 7.791], [9.321, 4.55, 5.28], [4.32, 2.079, 1.291], [8.946, 8.901, 10.261], [6.649, 9.794, 1.984], [4.459, 3.657, 9.367], [8.934, 0.309, 4.975], [6.689, 0.384, 10.325], [8.234, 3.498, 11.286], [5.988, 5.092, 3.664], [0.998, 5.288, 4.041]], "O": [[4.763, 9.1, 1.09], [8.794, 2.415, 3.634], [5.466, 5.6, 7.669], [2.687, 4.806, 8.589], [3.015, 6.596, 6.389], [6.699, 8.039, 6.94], [10.505, 0.92, 8.188], [8.999, 4.069, 9.29], [9.867, 7.502, 8.795], [4.643, 1.187, 5.961], [11.481, 0.98, 0.112], [1.763, 3.781, 5.554], [10.485, 10.551, 10.265], [4.501, 4.004, 0.366], [7.041, 4.153, 5.438], [5.144, 10.095, 9.866], [0.784, 2.729, 1.991], [6.898, 7.849, 9.645], [11.236, 6.042, 5.487], [5.909, 2.902, 7.884], [6.268, 4.941, 10.356], [1.358, 7.398, 3.232], [6.468, 1.71, 0.521], [6.878, 1.17, 4.726], [7.598, 10.233, 5.279], [5.693, 10.754, 7.256], [10.306, 3.477, 7.071], [8.854, 1.74, 1.291], [1.112, 4.795, 11.339], [0.118, 2.575, 9.796], [8.496, 8.355, 1.766], [4.216, 6.923, 10.789], [4.166, 6.137, 1.99], [7.856, 10.178, 8.891], [0.743, 8.224, 7.212], [8.868, 6.322, 6.53], [11.563, 7.655, 11.38], [2.857, 2.195, 7.449], [6.755, 6.05, 1.372], [1.77, 0.853, 5.266], [4.618, 3.574, 5.278], [8.043, 1.912, 6.894], [8.933, 6.022, 11.523], [11.303, 9.62, 2.136], [10.353, 3.602, 0.655], [8.348, 11.347, 2.921], [10.827, 4.069, 3.575], [5.808, 0.21, 2.514], [5.449, 7.072, 4.813], [0.245, 5.814, 8.184], [4.552, 1.342, 9.757], [2.204, 8.531, 1.167], [8.528, 1.704, 9.978], [8.219, 5.709, 3.448], [2.536, 2.273, 11.447], [3.214, 10.315, 3.712], [9.908, 8.75, 6.086], [10.625, 6.61, 2.159], [4.4, 8.335, 7.923], [6.125, 3.031, 2.678], [10.844, 0.809, 2.936], [3.241, 1.993, 3.468], [1.606, 11.516, 9.406], [7.547, 10.537, 0.241]], "Ta": [[11.494, 0.473, 9.814], [7.275, 1.522, 2.493], [8.728, 6.55, 1.752], [3.015, 2.342, 5.401], [10.433, 2.625, 2.383], [5.113, 5.784, 0.415], [6.153, 2.603, 6.092], [6.176, 9.312, 8.429], [4.848, 6.987, 6.616], [0.364, 7.987, 1.638], [0.854, 2.971, 0.057], [10.732, 7.309, 7.014], [9.283, 2.384, 8.222]]}}, "run_times": ["melt and quench on the learned potential PET-MAD-S 1.6, 6 runs (98 to 104 atoms): 3,955 to 10,203 s each on 4 vCPUs (AMD EPYC, Intel Xeon).", "r²SCAN+rVV10 relaxation in VASP, 6 runs (98 to 104 atoms): 456 to 6,449 s each on 16 vCPUs (AMD EPYC, Intel Xeon).", "r²SCAN response to a field in VASP, 3 runs (98 to 99 atoms): 2,312 to 3,804 s each on 16 vCPUs (AMD EPYC, Intel Xeon).", "r²SCAN response to a field in VASP (again, by damped steps, as the Born charges had missed their sum rule), with no result, 2 runs: 3,888 to 4,682 s each on 16 vCPUs (AMD EPYC).", "r²SCAN+rVV10 elastic constants in VASP, 5 runs (98 to 104 atoms): 596 to 2,002 s each on 16 vCPUs (AMD EPYC, Intel Xeon).", "HSE06 levels in VASP, 4 runs (98 to 99 atoms): 241 to 803 s each on 16 vCPUs (AMD EPYC, Intel Xeon).", "r²SCAN optical spectrum in VASP, 4 runs (98 to 99 atoms): 518 to 927 s each on 16 vCPUs (AMD EPYC, Intel Xeon).", "r²SCAN response to a field in VASP (again, by damped steps, as the Born charges had missed their sum rule) (98 atoms): 1,764 s on 16 vCPUs (Intel Xeon).", "r²SCAN+rVV10 elastic constants in VASP, with no result: 1,018 s on 16 vCPUs (Intel Xeon).", "r²SCAN+rVV10 force constants in VASP (99 atoms): 659 s on 16 vCPUs (AMD EPYC).", "r²SCAN response to a field in VASP, with no result: 7,676 s on 16 vCPUs (AMD EPYC)."]}